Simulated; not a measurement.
{"formula": "CuZr5S10", "space_group": "P1", "property": "surface energy and work function", "of": {"face": "(0 1 -1)", "terminations": ["5 S, with 5 Zr at 1.46 Å, 5 S at 2.95 Å and Cu at 3.78 Å beneath it as cut", "Cu, with 5 S at 0.83 Å beneath it as cut"]}, "method": {"name": "r²SCAN on a slab", "program": "dft", "known_error": "In our r²SCAN tests, work functions were 0.2 eV too low on average and up to 0.7 (37 faces of 16 crystals), and five elements' mean surface energies within 21% of measurement; compounds' are untested."}, "notes": ["The surface stress is rough: in our test on one face of a metal, it went from 0.8 to 1.9 N/m with the mesh and the thickness.", "The cut breaks 1.7 Cu–S (2.28 Å) bonds per nm², for the two new faces together.", "The slab's two sides differ, so its energy and stress are their means, and any pair of numbers is in the order of the terminations.", "The slab is bare and stoichiometric. A learned potential (PET-OMat) chose its cut and starting positions, from which r²SCAN relaxed it, with its middle held. A reconstruction may have been missed, and no other thickness was tried."], "caution": "Some of these results are doubtful; see the notes after them.", "structure": {"cell": {"a": 6.357, "b": 7.1, "c": 8.797, "alpha": 105.62, "beta": 111.2, "gamma": 89.96}, "sites": [["Cu", "1a", 0, 0, 0], ["Zr", "1a", 0.0089, 0.9739, 0.3548], ["Zr", "1a", 0.2163, 0.3706, 0.7507], ["Zr", "1a", 0.4091, 0.7695, 0.1545], ["Zr", "1a", 0.6098, 0.1697, 0.5513], ["Zr", "1a", 0.8071, 0.5745, 0.9537], ["S", "1a", 0.0944, 0.7169, 0.8518], ["S", "1a", 0.1249, 0.6298, 0.2474], ["S", "1a", 0.2967, 0.1239, 0.2556], ["S", "1a", 0.3247, 0.0283, 0.6489], ["S", "1a", 0.498, 0.5156, 0.6574], ["S", "1a", 0.5254, 0.4288, 0.0488], ["S", "1a", 0.6885, 0.9224, 0.0536], ["S", "1a", 0.725, 0.8273, 0.4481], ["S", "1a", 0.896, 0.3156, 0.4583], ["S", "1a", 0.9257, 0.2253, 0.8503]], "relaxed_in": "r²SCAN", "starting_structure": "a guess, made by putting other elements into another crystal's structure, and relaxing or resizing it with learned potentials", "slab": {"atoms": 32, "thickness_A": 12.2, "surface_cell": {"a": 6.36, "b": 9.7, "gamma": 70.9}}}, "values": {"mean_surface_energy_J_per_m2": 0.13, "work_function_eV": [5.22, 4.67], "mean_tensile_surface_stress_averaged_over_directions_N_per_m": -0.1, "outer_atoms_move_out_from_slab_middle_A": [{"S": -0.01}, {"Cu": -0.36}]}, "ground_state": {"method": "r²SCAN", "program": "dft", "energy_above_hull_meV_per_atom": 20, "magnetic_order": "none"}, "notes_on_the_results": {"notes": ["The surface energy is so low that long-range dispersion forces, which r²SCAN lacks, may add much to it.", "The atoms of so soft a crystal can stay where the learned potential left them, with forces under the limit, so the outer atoms' moves are unsure.", "The remaining notes are on the crystal's structure and ground state.", "The ground state's Fermi level lies about 0.3 eV above a gap of about 1.1 eV, with 1 electron between them for every 16 atoms."]}, "run_times": {"this_property": ["The learned potential PET-OMat, first guess at the structure, which DFT may not use (16 atoms): 9 s on 4 vCPUs (Intel Xeon).", "The learned potential PET-OMat, screening and relaxations of candidate slabs (at most 112 atoms, 21 faces): 6.1 min on 16 vCPUs (AMD EPYC).", "r²SCAN relaxation in a fixed cell (32 atoms, 24 k-points, cell with vacuum, 5 steps): 31 s on 16 vCPUs (AMD EPYC).", "r²SCAN single point, 2 runs: 75 s (32 atoms, 54 k-points, cell with vacuum) and 1.8 min (16 atoms, 594 k-points) on 16 vCPUs (Intel Xeon).", "Together these used 2.6 vCPU-hours."]}}